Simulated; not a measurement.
{"formula": "Sr2Co2O5", "space_group": "P4/mmm", "property": "magnetic ordering temperature, exchange couplings and magnons", "method": {"name": "r²SCAN linear response, with a classical Monte Carlo", "program": "The DFT code and UppASD 6.0.2", "known_error": "On insulators it came within a fifth of the measured ordering temperature for 10 of 16 in our first test, but within a quarter for only 3 of 11 in a second, where it gave 0.5 to 5 times the measured one."}, "notes": ["These values belong to the calculated collinear order, which may well not be the real one, and another order would have others.", "The spins are turned slightly, with all the electrons free to relax, and the energy is mapped on E = −Σ J e·e over pairs of unit vectors, so a positive J favours parallel spins.", "The magnons are from linear spin-wave theory without anisotropy.", "The response is on a k-mesh of 108 points, with 192 empty bands and a smearing of 0.05 eV.", "The response leaves out the U with which the crystal was relaxed.", "The Curie–Weiss temperature is much rougher than an ordering temperature, and can have the wrong sign where couplings compete.", "A coupling's neighbours are the number of such pairs that an atom of its first site has, on average.", "An element's sites are numbered as they come in the structure.", "The remaining notes are on the crystal's structure and ground state.", "In our tests on oxides, the gap in r²SCAN with a U missed measured ones by 0.5 eV on average, and was about as often too wide as too narrow.", "r²SCAN+U can choose the wrong magnetic order, or give one to a crystal that really has none."], "caution": "Some of these results are doubtful; see the notes after them.", "values": {"mean_field_temperature_K": 461, "model_keeps_the_order": true, "mean_spins_with_what_they_induce_μB": {"Co1": 3.61, "Co2": 2.17}}, "structure": {"cell": {"a": 5.57, "c": 3.619}, "sites": [["Sr", "2e", 0, 0.5, 0.5], ["Co", "1a", 0, 0, 0], ["Co", "1c", 0.5, 0.5, 0], ["O", "1b", 0, 0, 0.5], ["O", "4j", 0.2667, 0.2667, 0]], "relaxed_in": "r²SCAN+U (U = 2.3 eV on Co)", "starting_structure": "a calculated one from the Materials Project"}, "ground_state": {"method": "r²SCAN+U", "program": "dft", "energy_above_hull_meV_per_atom": 32, "magnetic_order": "antiferromagnetic", "kind_of_order_is_decided_in_this_method": false}, "notes_on_the_results": {"notes": ["In this calculation it is an insulator, with a gap of 0.18 eV. That is judged on a k-mesh, between whose points so narrow a gap may close. The moment on O2 (0.13 μB) counts as induced, and not as a spin.", "All of one atom's couplings add up to: Co1 +130, Co2 +97.5 meV. In such a sum each counts as positive where it favours this order. The model fades them out between 7 and 14 Å, and each sum is of the faded ones, though the chief couplings are given whole. In the model, parallel spins lie 50 meV per spin above this order, with the structure held.", "In the model this order is stable against every small turn, so no spiral, canting or other order lies lower.", "With the same couplings, quantum spins that all had one S would have mean-field and Curie–Weiss temperatures (S + 1)/S times as large as these classical ones. But the model's moments differ in size, and if the real spins do too, no such factor holds.", "The remaining notes are on the crystal's structure and ground state.", "Another structure of this formula, one from the Materials Project in space group Pnma, lies 31 meV per atom below the crystal."]}, "run_times": {"this_property": ["r²SCAN single point (18 atoms, 72 k-points, spin-polarised, light settings): 22 s on 16 vCPUs (Intel Xeon).", "r²SCAN single point with exchange couplings (18 atoms, 108 k-points, spin-polarised): 14 min on 16 vCPUs (Intel Xeon).", "UppASD, classical Heisenberg Monte Carlo temperature scan with the model's ground state and spin waves (4 spins and 420 couplings per cell, supercells of some thousands of spins): 17 s on 16 vCPUs (Intel Xeon).", "Together these used 3.9 vCPU-hours."]}}